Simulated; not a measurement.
{"formula": "Cs4HBrCl2", "space_group": "P2/m", "property": "electric field gradients and quadrupole couplings", "method": {"name": "r²SCAN+rVV10", "program": "dft", "known_error": "In our tests on 74 crystals, 83 quadrupole couplings of various elements lay typically 10% from the measured ones, and within 25% four times in five, though small ones can be far off."}, "notes": ["The gradients are for atoms at rest. Vzz is the tensor's principal value of largest size. A coupling is the size of eQVzz/h, for the isotope's tabulated quadrupole moment Q (Stone, IAEA, INDC(NDS)-0833, 2021). A site's number counts its element's sites in the structure's order.", "Our tests had no ²H.", "The remaining notes are on the crystal's structure and ground state.", "The gap in r²SCAN+rVV10 is typically 20 to 30% too narrow, by our tests."], "values": {"sites": {"Cs1": {"Vzz_1e21_V_per_m2": 2.06, "asymmetry": 0.02, "isotope": "133Cs", "quadrupole_coupling_size_MHz": 0.171, "highest_NQR_line_MHz": 0.037}, "Cs2": {"Vzz_1e21_V_per_m2": -2.08, "asymmetry": 0.11, "isotope": "133Cs", "quadrupole_coupling_size_MHz": 0.172, "highest_NQR_line_MHz": 0.037}, "H": {"Vzz_1e21_V_per_m2": -0.006, "asymmetry": 0.41, "isotope": "2H", "quadrupole_coupling_size_MHz": 0.0004, "highest_NQR_line_MHz": 0.0004}, "Br": {"Vzz_1e21_V_per_m2": 0.5, "asymmetry": 0.21, "isotope": "79Br", "quadrupole_coupling_size_MHz": 3.74, "highest_NQR_line_MHz": 1.89}, "Cl1": {"Vzz_1e21_V_per_m2": -0.159, "asymmetry": 0.0, "Vzz_axis": "at 54° to its shortest bond (to Cs)", "isotope": "35Cl", "quadrupole_coupling_size_MHz": 0.315, "highest_NQR_line_MHz": 0.158}, "Cl2": {"Vzz_1e21_V_per_m2": 0.29, "asymmetry": 0.35, "Vzz_axis": "at 56° to its shortest bond (to Cs)", "isotope": "35Cl", "quadrupole_coupling_size_MHz": 0.576, "highest_NQR_line_MHz": 0.294}}}, "structure": {"cell": {"a": 8.462, "b": 4.887, "c": 8.476, "beta": 109.42}, "sites": [["Cs", "2m", 0.2514, 0, 0.7655], ["Cs", "2n", 0.2434, 0.5, 0.2353], ["H", "1a", 0, 0, 0], ["Br", "1f", 0, 0.5, 0.5], ["Cl", "1e", 0.5, 0.5, 0], ["Cl", "1g", 0.5, 0, 0.5]], "relaxed_in": "r²SCAN+rVV10", "starting_structure": "a calculated one from the Alexandria database"}, "ground_state": {"method": "r²SCAN+rVV10", "program": "dft", "energy_above_hull_meV_per_atom": 52, "magnetic_order": "none"}, "notes_on_the_results": {"notes": ["By Löwdin's projections, Cl1's p orbital along the axis of Vzz holds 1.83 electrons, and the two across it 1.82 each on average; Cl2's p orbital along the axis of Vzz holds 1.83 electrons, and the two across it 1.84 each on average. These counts move charge from anions to cations, so they compare only between sites with like neighbours, and to about 0.03 electron. In our tests an imbalance of under 0.2 electron followed the gradient poorly."]}, "run_times": {"this_property": ["r²SCAN+rVV10 single point with electric field gradients (8 atoms, 120 k-points): 18 s on 4 vCPUs (Intel Xeon).", "r²SCAN+rVV10 single point (8 atoms, 120 k-points): 19 s on 4 vCPUs (Intel Xeon).", "Together these used 2.5 vCPU-minutes."]}}